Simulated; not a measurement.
{"film": "amorphous In–Ga–Zn oxide (In:Ga:Zn = 2:1:1)", "defect": "one added H", "method": "Plane-wave PAW DFT in VASP 6.6.1, with the potentials In_d, Ga_d_GW, Zn, O and H, at 450 eV, in a periodic amorphous cell of about 72 metal atoms, made self-consistent at the one k-point (¼, ¼, ¼). Each run begins with a rough one in PBEsol, which in a charged cell gives a BRMIX warning, as it starts from neutral atoms. Every run is a single point at a structure that r²SCAN relaxed in our DFT code, in a cell that a learned potential had quenched. A defect's structure is a minimum from a search about one site. It needn't be the lowest there, nor its charge the stable one. The cell has one defect for about 100 O, and a uniform background cancels any charge. Its O are matched to the perfect film's by the least movement, which also names any vacant site, and a distance from the defect is from the nearest of that site and its H. The O K edge is the absorption of X-rays by one O's 1s electron, in the dipole approximation, as the mean of three polarisations. The cell is made self-consistent, without spin, with a whole 1s electron or half of one taken from that O and from the cell, in the meta-GGA r²SCAN or LAK. With that density held, the empty levels are found at four special k-points. A line's energy is its level, plus the cost in total energy of the whole hole in the same functional, plus one constant for each method, which puts crystalline ZnO's highest peak at 537.6 eV, the median of seven published spectra, which span 1.1 eV. Lines are Gaussians, 1 eV wide at half height, and there are no vibrations or excitations of a second electron. Everything is for 528 to 548 eV. The edge is where the cross-section first reaches 0.25 Mb, the mean energy is weighted by it, and a peak is a maximum that stands out by 3% of the highest. An initial-state shift is the depth of r²SCAN's 1s level with no hole, less the mean in the perfect cell. For that, the levels of the half of the atoms that lie furthest from the defect are aligned with the perfect cell's. The O is the hydroxyl's, or at a vacancy the one within 4 Å whose level the vacancy changes most, up or down. It's compared with the O at the same site of the perfect film. A film's spectrum would be the mean over all its O. The initial-state shifts aren't corrected for the charged defect's periodic images or background. In, Ga and Zn count as bonded to O within 2.65, 2.35 and 2.5 Å, and to H within 2.45, 2.2 and 2.25, and H to O within 1.3.", "film's_making": "The film is modelled by 8 cubic, periodic and stoichiometric cells of 171 atoms, with no surface and no hydrogen of their own. A learned potential cooled each from a melt, at 10 K/ps from 1,900 to 700 K, at no pressure. r²SCAN relaxed the cells to zero pressure, though a cube keeps a shear stress of about 1 GPa, and aged them: it put a vacancy (neutral, and +2) or a proton at each O, or a hydride beside each metal atom, relaxed, undid that and relaxed again, and kept any form that was over 0.04 eV lower with no O–O or metal–metal bond. A wider search can still find lower ones. A sputtered or ALD film isn't made so, and its structure may differ.", "known_errors": "At three sites in r²SCAN with a whole hole, a 3×3×3 mesh in place of the four k-points changed the cross-section by 1% on average, and moved the edge and peaks by at most 0.1 eV, though a faint peak can come or go. No larger cell was tried, and no second code has repeated a spectrum.", "lab_check": "Six measured peaks of crystalline β-Ga₂O₃, In₂O₃ and Mg(OH)₂ were compared with our nearest ones. On the scale that we had fixed beforehand, from the highest peaks of ZnO and MgO, r²SCAN's with a whole hole were 1.0 eV off on average, or 30% of the peaks' spacing, which misses our bar of 15%. That matched different peaks of MgO, so after seeing the spectra we set the scale here on ZnO alone. On it the miss is 0.5 eV (15%) with a whole hole in either functional, which is no fresh test. Half a hole does as well on the oxides, but gives no separate first peak in the hydroxide. The heights weren't checked, and we found no measured spectrum of a film like these or of a defect.", "series": "O K edges: added H atoms in amorphous In–Ga–Zn oxide (In:Ga:Zn = 2:1:1)", "cell": {"name": "cell 6, site 108", "atoms_with_no_defect": "In36 Ga18 Zn18 O99", "side_Å": 13.0, "film's_density_g/cm³": 6.1}, "charge": "+1", "hydrogen_is": "a hydroxyl", "atoms_within_4_Å_of_the_defect_or_described_below,_by_their_numbers_in_this_cell,_xyz_in_Å": "H 171: 0.00 0.00 0.00; O 81: -0.23 -0.46 0.86; O 129: 0.35 0.35 -1.52; Ga 43: -1.34 -0.07 -2.09; Zn 66: 1.55 -0.44 1.99; In 32: -1.53 -2.22 0.52; Zn 69: 2.19 -0.65 -1.69; O 153: -1.83 -1.77 -1.56; In 15: -1.22 0.36 2.74; O 135: 1.22 2.84 0.35; In 3: 1.33 2.17 -1.81; O 108: -2.12 1.80 1.54; O 103: -2.50 1.24 -1.59; O 166: 1.73 -2.40 -1.24; O 98: 0.75 0.88 3.19; Zn 54: -0.66 3.26 0.82; O 111: 3.05 0.99 -1.48; Ga 41: -3.30 1.56 0.08; O 142: -1.35 -1.89 2.82; O 86: 1.88 -2.32 2.17; O 79: -0.06 -3.63 0.78; Ga 44: 2.31 -2.98 0.42; Zn 56: 1.49 2.59 2.39; O 115: 3.34 0.35 1.85", "about_this_form": ["The film doesn't go back once this defect is undone, so its changes include a lasting rearrangement."], "O": "atom 81", "is": "a hydroxyl's O", "neighbours_(and_how_many_O_each_metal_has)": "Zn at 2.10 Å (4 O), In at 2.21 Å (5 O), In at 2.28 Å (5 O); H at 1.007 Å", "from_the_defect_Å": 1.01, "in_the_perfect_film": "Ga at 1.89 Å (4 O), In at 2.09 Å (5 O), In at 2.11 Å (5 O)", "moved_from_there_Å": 0.92, "initial-state_shift_in_r²SCAN_eV": 0.7, "of_which_the_change_from_the_perfect_film_eV": 1.12, "absorption_in_the_perfect_film": {"cross-section_in_Mb_at_every_0.5_eV_from_528_eV": {"r²SCAN, whole hole": "0.00 0.00 0.00 0.00 0.01 0.03 0.08 0.16 0.32 0.64 0.94 0.77 0.56 0.60 0.68 0.73 0.80 0.81 0.82 0.89 0.93 0.88 0.80 0.69 0.56 0.47 0.40 0.35 0.30 0.27 0.28 0.30 0.31 0.33 0.36 0.36 0.36 0.40 0.41 0.41 0.39", "r²SCAN, half a hole": "0.00 0.00 0.00 0.01 0.03 0.06 0.11 0.19 0.37 0.70 0.86 0.68 0.57 0.60 0.65 0.77 0.83 0.84 0.89 0.97 1.08 1.15 1.13 0.98 0.79 0.65 0.54 0.43 0.37 0.36 0.36 0.37 0.37 0.40 0.41 0.40 0.44 0.46 0.45 0.44 0.44", "LAK, whole hole": "0.00 0.00 0.00 0.00 0.01 0.03 0.08 0.17 0.33 0.66 0.93 0.74 0.55 0.59 0.68 0.74 0.80 0.78 0.78 0.86 0.87 0.82 0.75 0.66 0.54 0.46 0.39 0.34 0.29 0.25 0.28 0.30 0.31 0.33 0.36 0.36 0.36 0.40 0.41 0.40 0.39"}, "peaks_in_eV_(and_Mb)": {"r²SCAN, whole hole": "533.0 (0.95), 537.9 (0.93)", "r²SCAN, half a hole": "532.9 (0.87), 538.7 (1.16)", "LAK, whole hole": "533.0 (0.93), 536.1 (0.81), 537.8 (0.88)"}, "edge_eV": {"r²SCAN, whole hole": 531.82, "r²SCAN, half a hole": 531.72, "LAK, whole hole": 531.8}, "mean_energy_eV": {"r²SCAN, whole hole": 538.55, "r²SCAN, half a hole": 538.78, "LAK, whole hole": 538.53}}, "absorption_with_the_defect": {"cross-section_in_Mb_at_every_0.5_eV_from_528_eV": {"r²SCAN, whole hole": "0.00 0.00 0.00 0.00 0.00 0.00 0.00 0.01 0.05 0.14 0.33 0.60 0.84 0.79 0.58 0.50 0.54 0.58 0.59 0.65 0.75 0.86 1.05 1.22 1.27 1.16 0.92 0.76 0.64 0.58 0.60 0.54 0.39 0.32 0.33 0.37 0.38 0.35 0.32 0.30 0.30", "r²SCAN, half a hole": "0.00 0.00 0.00 0.00 0.00 0.00 0.01 0.03 0.09 0.20 0.36 0.61 0.81 0.73 0.63 0.57 0.54 0.52 0.52 0.59 0.68 0.76 0.78 0.77 0.87 1.06 1.28 1.32 1.18 1.12 1.07 0.79 0.50 0.43 0.46 0.49 0.47 0.42 0.39 0.38 0.37", "LAK, whole hole": "0.00 0.00 0.00 0.00 0.00 0.00 0.00 0.01 0.05 0.13 0.31 0.57 0.82 0.81 0.60 0.50 0.54 0.59 0.60 0.64 0.75 0.85 1.01 1.18 1.21 1.11 0.89 0.74 0.63 0.56 0.58 0.56 0.43 0.33 0.32 0.36 0.37 0.35 0.31 0.29 0.29"}, "peaks_in_eV_(and_Mb)": {"r²SCAN, whole hole": "534.2 (0.86), 540.0 (1.27), 545.9 (0.38)", "r²SCAN, half a hole": "534.1 (0.81), 541.3 (1.34), 545.5 (0.49)", "LAK, whole hole": "534.2 (0.86), 539.9 (1.21), 545.9 (0.37)"}, "edge_eV": {"r²SCAN, whole hole": 532.82, "r²SCAN, half a hole": 532.68, "LAK, whole hole": 532.86}, "mean_energy_eV": {"r²SCAN, whole hole": 539.58, "r²SCAN, half a hole": 540.1, "LAK, whole hole": 539.58}}, "change_from_the_perfect_film_eV": {"edge": {"r²SCAN, whole hole": 1.0, "r²SCAN, half a hole": 0.96, "LAK, whole hole": 1.07}, "mean energy": {"r²SCAN, whole hole": 1.04, "r²SCAN, half a hole": 1.32, "LAK, whole hole": 1.05}}, "run_times": ["r²SCAN ground state, with core levels and field gradients, in VASP, 2 runs (171 to 172 atoms): 471 to 719 s each on 16 vCPUs (AMD EPYC).", "r²SCAN single point with a core hole, and its absorption at that density, in VASP, 2 runs (171 to 172 atoms): 2,168 to 3,139 s each on 16 vCPUs (Intel Xeon).", "r²SCAN single point with half a core hole, and its absorption at that density, in VASP, 2 runs (171 to 172 atoms): 1,520 to 2,904 s each on 16 vCPUs (AMD EPYC, Intel Xeon).", "LAK single point with a core hole, and its absorption at that density, in VASP, 2 runs (171 to 172 atoms): 1,546 to 4,831 s each on 16 vCPUs (AMD EPYC).", "LAK ground state, with core levels and field gradients, in VASP, 2 runs (171 to 172 atoms): 538 to 664 s each on 16 vCPUs (AMD EPYC)."]}